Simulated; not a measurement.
{"formula": "CuGeO3", "space_group": "Pmma", "property": "vacancy", "of": {"defect": "O vacancy", "site": ["O", "4j", 0.0776, 0.5, 0.2222], "charge": 0}, "method": {"name": "r²SCAN+rVV10 supercell, relaxed in a fixed cell", "program": "our DFT code", "known_error": "In 25 pure metals the vacancy's energy was 0.3 eV from the measured one on average and up to 1.1 eV off, and O's in twelve oxides 0.8 eV and up to 1.9; no alloy or metallic compound was checked, and of magnetic compounds only two oxides, whose O vacancies were 0.3 and 0.9 eV too high."}, "notes": ["It is in an antiferromagnetic supercell of 160 atoms that repeats every 12.7 Å.", "In the compound the chemical potential of O is at most its element's, and wherever it is lower, the vacancy costs less by as much.", "Only the neutral defect was calculated, though in a crystal with a gap a charged one may cost less.", "An element's sites are numbered in the order in which the structure lists them.", "The remaining notes are on the crystal's structure and ground state.", "Without a U, the gap in r²SCAN+rVV10 of a compound with moments on an open d shell can be several times too narrow.", "r²SCAN+rVV10 can choose the wrong magnetic order, or give one to a crystal that really has none."], "structure": {"cell": {"a": 8.23, "b": 2.947, "c": 4.819}, "sites": [["Cu", "2a", 0, 0, 0], ["Ge", "2f", 0.25, 0.5, 0.4337], ["O", "2e", 0.25, 0, 0.6403], ["O", "4j", 0.0776, 0.5, 0.2222]], "relaxed_in": "r²SCAN+rVV10", "starting_structure": "a calculated one from the Materials Project"}, "values": {"formation_energy_with_its_atom_put_in_its_element_eV": 3.39, "the_same_with_no_atom_moved_eV": 4.09, "element_as": "O₂ molecules", "change_of_net_moment_muB": 0.0}, "ground_state": {"method": "r²SCAN+rVV10", "program": "our DFT code", "energy_above_hull_meV_per_atom": 61, "magnetic_order": "antiferromagnetic"}, "notes_on_the_results": {"notes": ["Of the sites that DFT relaxed, the cheapest is O2.", "Relaxing moves the nearest atoms: 1 Ge by 0.45 Å inwards; 2 Cu by 0.14 Å inwards. The distances that shorten by 0.4 Å or more, to under 3.6 Å, are 2 Cu–Ge from 3.28 to 2.73 Å, 2 Cu–O from 3.92 to 3.51 Å and 1 Ge–O from 4.15 to 3.55 Å.", "The crystal's gap in r²SCAN+rVV10 is 1.65 eV, and the vacancy leaves 2.0 empty states in it, about 1.3 eV above the valence band. Its filled levels lie in the valence band or near it, so any electrons that it frees lie that low, which doesn't rule out a deep donor.", "A learned potential (PET-OMat) gave DFT its first guesses, and found no other low minimum by pushing the atoms around this vacancy. From the undistorted crystal, DFT reached the same energy. Also relaxed: another O2, at the same energy (its largest move is Ge's 0.45 Å and its shortest new contact is Cu–Ge at 2.73 Å); O1, 0.38 eV higher (its largest move is Ge's 0.18 Å).", "The remaining notes are on the crystal's structure and ground state.", "The crystal's relaxation began in space group Pbam with 80 atoms in the primitive cell, and ended within 0.03 Å of the higher symmetry of space group Pmma.", "An estimate puts this formula's other structure higher. It rests on a stored DFT result in VASP's r²SCAN+rVV10, shifted by a fit to the scale of our DFT code's r²SCAN+rVV10. Only the shift depends on a structure that a learned potential relaxed."]}, "run_times": {"this_property": ["Choice of a supercell: 1 s on 16 vCPUs (AMD EPYC).", "The learned potential PET-OMat, relaxations of a supercell with a vacancy (159 atoms, 3 defect positions): 2.7 min on 16 vCPUs (AMD EPYC).", "Our DFT code, r²SCAN+rVV10 relaxation in a fixed cell, 6 runs (4 k-points, spin-polarised): from 2.0 min (159 atoms, 6 steps) to 4.5 min (159 atoms, 7 steps) on 16 vCPUs (Intel Xeon), summing to 20 min.", "Our DFT code, r²SCAN+rVV10 single point, 7 runs (spin-polarised): from 22 s (80 atoms, 8 k-points) to 8.4 min (159 atoms, 16 k-points) on 16 vCPUs, summing to 23 min.", "Together these used 12 vCPU-hours.", "Its runs, timed or not, include those on the perfect crystal, but not any shared ones behind its element's energy."]}}